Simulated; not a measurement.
{"formula": "Mg2Pd3Zn6", "space_group": "P-1", "property": "electric field gradients and quadrupole couplings", "method": {"name": "r²SCAN", "program": "our DFT code", "known_error": "In our tests on 74 crystals, 83 quadrupole couplings of various elements lay typically 10% from the measured ones, and within 25% four times in five, though small ones can be far off."}, "notes": ["The gradients are for atoms at rest. Vzz is the tensor's principal value of largest size. A coupling is the size of eQVzz/h, for the isotope's tabulated quadrupole moment Q (Stone, IAEA, INDC(NDS)-0833, 2021). A site's number counts its element's sites in the structure's order."], "caution": "Some of these results are doubtful; see the notes after them.", "structure": {"cell": {"a": 4.658, "b": 4.935, "c": 7.311, "alpha": 86.74, "beta": 83.85, "gamma": 76.38}, "sites": [["Mg", "2i", 0.449, 0.0902, 0.1936], ["Pd", "1a", 0, 0, 0], ["Pd", "2i", 0.3235, 0.29, 0.5466], ["Zn", "2i", 0.1202, 0.8186, 0.6192], ["Zn", "2i", 0.1947, 0.649, 0.2696], ["Zn", "2i", 0.2499, 0.4686, 0.9007]], "relaxed_in": "r²SCAN", "starting_structure": "a calculated one from the Alexandria database"}, "values": {"sites": {"Mg": {"Vzz_1e21_V_per_m2": -0.72, "asymmetry": 0.97, "isotope": "25Mg", "quadrupole_coupling_size_MHz": 3.46, "highest_NQR_line_MHz": 0.92}, "Pd1": {"Vzz_1e21_V_per_m2": 4.3, "asymmetry": 0.68, "isotope": "105Pd", "quadrupole_coupling_size_MHz": 68.6, "highest_NQR_line_MHz": 19.1}, "Pd2": {"Vzz_1e21_V_per_m2": 3.32, "asymmetry": 0.94, "isotope": "105Pd", "quadrupole_coupling_size_MHz": 53.0, "highest_NQR_line_MHz": 14.2}, "Zn1": {"Vzz_1e21_V_per_m2": -2.56, "asymmetry": 0.4, "Vzz_axis": "at 79° to its shortest bond (to Zn)", "isotope": "67Zn", "quadrupole_coupling_size_MHz": 7.56, "highest_NQR_line_MHz": 2.2}, "Zn2": {"Vzz_1e21_V_per_m2": 4.46, "asymmetry": 0.36, "Vzz_axis": "at 84° to its shortest bond (to Pd)", "isotope": "67Zn", "quadrupole_coupling_size_MHz": 13.2, "highest_NQR_line_MHz": 3.85}, "Zn3": {"Vzz_1e21_V_per_m2": 3.13, "asymmetry": 0.82, "Vzz_axis": "at 60° to its shortest bond (to Zn)", "isotope": "67Zn", "quadrupole_coupling_size_MHz": 9.22, "highest_NQR_line_MHz": 2.51}}}, "ground_state": {"method": "r²SCAN", "program": "our DFT code", "energy_above_hull_meV_per_atom": 57, "magnetic_order": "none"}, "notes_on_the_results": {"notes": ["At Zn1, a coarser mesh of k-points changes the gradient by 6%.", "The gradient at Pd1 and Pd2 is what is left of large parts that cancel. In our repeats of gradients over 0.3 × 10²¹ V/m² that passed our other checks, our DFT code's and VASP's sizes differed by over a quarter at 3 of 36 sites of Pd and 12 of 55 of Pt.", "At Mg, Pd1 and Pd2, a coarser mesh of k-points may change the gradient by up to a quarter, or by 0.04 × 10²¹ V/m² where it is small.", "Where the asymmetry is near 1, Vzz's sign and axis say little."]}, "run_times": {"this_property": ["Our DFT code, r²SCAN single point with electric field gradients, 2 runs (11 atoms): 24 s (540 k-points) and 46 s (1,248 k-points) on 16 vCPUs (AMD EPYC)."]}}